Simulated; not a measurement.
{"material": "amorphous SiO₂/largely crystalline HfO₂ with an oxide layer of 75% Gd and 25% Ba", "family": "dipole layers between amorphous silica and largely crystalline hafnia", "design": {"dopant": "Ba", "codopant": "Gd", "share": 75}, "added_cations_1e14_per_cm2": {"Ba": 1.81, "Gd": 5.44}, "method": "Learned potentials made this structure. NEP89 quenched the two films, and PET-MAD relaxed them, and then, with every mass set to 25 u, melted the middle of the stack at 5000 K, held it at 3200 K for 4.5 ps, cooled it to 1400 K in 9 ps and then to 100 K, and relaxed it. r²SCAN in VASP at 420 eV (PAW, Γ point, dipole correction) then relaxed it for up to 12 steps, towards 0.12 eV/Å. Atoms tagged 0 stayed where the potentials put them, and those tagged 2 moved as one body. A threshold shift is the vacuum step of a blank, which is the same stack with a layer of HfO₂, less this stack's. The learned potential is poor for open 4f shells, so it melted Y in place of Gd, and only the DFT relaxation tells the two apart. There Gd is trivalent, with its 4f electrons held in the core, so their levels are left out of the gap. Our DFT code has no PAW file of Eu, Gd or Yb with 4f in the core, so VASP calculated these cells. The undoped ones are our DFT code's.", "check_against_measurements": "This method missed its check: for six elements, differences between mean shifts were 0.32 V off, where 0.25 was allowed and predicting no change gives 0.44. That supports a large change's direction, and not its size. The other quantities are unchecked. No measured shift was compared for Ba. Measured with Gd alone, in other stacks: about −0.35 V from a cap of unknown dose, though +0.11 V without the gate's silicon overlayer (Caraveo-Frescas et al., Applied Physics Letters, 2012).", "limits": "There is no silicon channel, gate metal or fixed charge, and the layer was put at the interface by hand. The potentials have no explicit long-range electrostatics. PET-MAD's energies favour large dipoles more than r²SCAN's do, so it probably exaggerates differences between layers. The slab's free faces can set its gap. The melt's height is fixed by an assumed volume for each oxide, which the added thickness mostly repeats.", "note": "This is one small glass. Its step scatters from glass to glass by 0.6 to 1.2 V, depending on the layer, so only the mean of many is a prediction. A state's shares are of its weight inside VASP's PAW spheres, and another division would give other shares.", "zero_of_the_shifts": "The blank only adds HfO₂ to HfO₂, which should shift nothing, yet its vacuum step lies 0.26 ± 0.05 V from that of the stack with no layer, for an unknown cause. So the zero of these shifts is unsure by about that much, and those from the blank were mostly more negative than the measured ones.", "threshold_shift_of_all_cells_V": {"mean": -0.857, "standard_error": 0.074, "cells": 128, "mean_from_the_stack_with_no_layer": -0.592}, "r2SCAN": {"vacuum_step_hafnia_less_silica_eV": -1.255, "slab_gap_eV": 3.895, "highest_filled_state_shares": {"Si": 0.02, "O": 0.93, "Hf": 0.0, "Gd": 0.01, "Ba": 0.04}, "lowest_empty_state_shares": {"Si": 0.0, "O": 0.17, "Hf": 0.78, "Gd": 0.05, "Ba": 0.0}, "threshold_shift_V": -0.218, "largest_force_left_eV_per_angstrom": 0.302, "dopants": {"Ba": {"effective_coordination_number": 4.42, "oxygen_bond_angstrom": 2.596, "share_of_its_oxygens_on_Si": 0.5, "share_of_its_oxygens_on_Hf": 0.6}, "Gd": {"effective_coordination_number": 4.86, "oxygen_bond_angstrom": 2.244, "share_of_its_oxygens_on_Si": 0.31, "share_of_its_oxygens_on_Hf": 0.69}}, "Si_O_Si_bridges": 42, "oxygens_on_one_Si": 12, "O_O_bonds": 0}, "structure_from_the_learned_potentials": {"cell_angstrom": [10.5, 10.5, 29.0], "elements": "Si Si O O O O O Si O O Si O O O Si O O O Si O O Si Si O O O O Si O O O O Si O Si O Si O Si O O O O O Si O Si Si Si O O Si Si O O O O O O Si O O O O O Si O Si Si O Si O O O O Hf O Hf Hf Hf O O O O O O Hf Hf Hf O O O Hf Hf Hf O O O O O Hf O O O O Hf Hf O O Hf O Hf O O O Hf Hf O O O Hf Hf O O Hf O Hf Hf O Hf O Hf O O O O O O O O O O O O Gd O O O O O Ba O O Gd Ba Gd Gd O O O Gd O Gd", "tags": "0001110101000000110010010001101100011110110111111000000001011011000101102221221221121121121221121121222211112222121212121211112221221111111122221111111111111111111", "positions_angstrom": [[7.484, 8.54, 6.074], [7.099, 0.85, 6.063], [1.597, 6.34, 5.732], [5.834, 1.911, 11.553], [4.468, 6.65, 10.427], [7.749, 8.647, 10.611], [4.735, 9.194, 8.741], [9.893, 8.939, 13.475], [6.748, 2.186, 5.197], [8.191, 0.678, 11.314], [2.865, 2.581, 6.199], [6.34, 3.605, 7.307], [8.898, 7.745, 6.121], [1.711, 3.65, 5.763], [1.023, 4.974, 6.374], [5.766, 0.5, 6.963], [1.479, 3.824, 12.641], [5.866, 7.604, 12.75], [5.43, 6.338, 5.838], [4.28, 2.982, 5.559], [5.351, 5.033, 12.211], [6.027, 9.98, 8.213], [9.657, 0.68, 7.893], [7.705, 2.667, 9.747], [5.428, 6.012, 7.453], [2.886, 7.628, 7.689], [1.308, 4.886, 7.976], [2.477, 2.973, 13.683], [0.849, 5.4, 10.516], [9.919, 5.189, 6.182], [6.42, 0.323, 9.523], [9.933, 3.166, 11.133], [6.574, 5.019, 8.09], [10.076, 2.051, 8.688], [5.82, 3.424, 5.766], [1.755, 2.979, 10.083], [7.013, 1.454, 10.562], [3.313, 10.192, 15.744], [0.914, 3.816, 11.151], [6.456, 7.503, 5.408], [3.752, 1.383, 10.166], [9.473, 4.555, 9.074], [7.07, 8.876, 7.622], [0.524, 9.557, 14.505], [5.054, 5.174, 10.604], [4.092, 3.999, 9.972], [5.982, 6.056, 13.37], [4.349, 1.203, 11.691], [8.857, 9.792, 10.71], [3.097, 2.569, 7.799], [2.08, 8.963, 5.603], [1.762, 10.338, 6.433], [2.645, 7.499, 6.084], [8.332, 1.097, 7.083], [2.472, 10.2, 7.877], [7.482, 9.965, 5.263], [10.321, 6.966, 8.133], [2.696, 8.8, 10.108], [4.007, 6.961, 5.395], [0.247, 5.554, 8.981], [8.511, 8.967, 14.392], [2.395, 1.121, 5.679], [9.444, 10.138, 9.174], [3.405, 1.96, 12.767], [0.201, 0.15, 6.763], [9.241, 6.435, 7.011], [7.943, 5.784, 7.703], [9.268, 3.06, 9.649], [3.154, 8.936, 8.611], [9.946, 9.554, 11.936], [3.211, 2.742, 9.428], [5.884, 4.93, 5.11], [5.674, 4.227, 21.873], [5.677, 7.727, 21.867], [8.202, 0.733, 22.067], [9.245, 4.182, 19.696], [8.199, 7.732, 22.064], [4.418, 0.727, 23.45], [6.06, 7.714, 19.665], [9.668, 4.229, 23.462], [2.948, 7.724, 22.058], [4.775, 6.078, 19.138], [2.041, 5.935, 20.188], [0.427, 0.74, 21.869], [1.108, 7.919, 18.049], [3.363, 0.476, 18.186], [4.419, 4.225, 23.456], [2.374, 4.045, 19.038], [1.79, 8.587, 15.734], [5.708, 2.479, 23.83], [8.291, 0.273, 17.322], [0.424, 4.227, 21.879], [9.668, 7.73, 23.451], [5.979, 4.353, 19.688], [7.873, 9.079, 16.413], [3.268, 2.473, 23.885], [1.556, 9.554, 20.237], [2.812, 3.14, 17.31], [0.46, 9.482, 23.813], [2.923, 7.884, 14.276], [1.836, 9.478, 22.346], [0.426, 7.726, 21.869], [2.952, 0.73, 22.06], [3.269, 9.475, 23.871], [1.641, 2.106, 14.79], [7.764, 0.664, 19.307], [0.582, 0.774, 19.602], [0.754, 0.935, 17.552], [8.518, 5.985, 23.884], [9.671, 0.731, 23.454], [5.679, 0.737, 21.871], [1.832, 2.477, 22.359], [2.336, 5.633, 17.688], [5.707, 9.478, 23.818], [3.564, 7.91, 16.97], [7.084, 5.98, 22.356], [2.401, 1.395, 16.592], [8.199, 4.23, 22.076], [9.634, 6.132, 19.217], [3.269, 5.98, 23.882], [2.935, 7.266, 18.882], [7.086, 9.482, 22.354], [5.892, 0.537, 18.479], [9.391, 2.094, 19.614], [4.733, 9.641, 17.414], [6.747, 2.396, 20.28], [4.417, 7.724, 23.446], [1.832, 5.974, 22.358], [8.521, 9.48, 23.882], [0.176, 5.995, 17.381], [0.458, 5.982, 23.83], [7.084, 2.481, 22.361], [4.326, 8.729, 19.373], [5.177, 6.35, 14.756], [7.048, 9.445, 20.288], [0.327, 4.053, 18.465], [7.075, 5.995, 20.315], [9.117, 7.498, 16.684], [9.472, 10.039, 19.594], [1.133, 6.702, 15.648], [8.52, 2.48, 23.89], [5.708, 5.978, 23.822], [0.46, 2.477, 23.833], [2.948, 4.226, 22.073], [9.11, 6.386, 14.695], [4.622, 10.15, 12.15], [3.309, 4.105, 14.412], [10.252, 7.383, 13.195], [6.0, 9.633, 15.75], [7.458, 5.574, 13.712], [9.517, 2.427, 16.269], [6.549, 8.314, 17.836], [1.862, 2.333, 20.186], [3.292, 5.812, 15.611], [2.027, 7.338, 11.857], [4.78, 8.957, 14.128], [5.612, 8.469, 10.816], [6.414, 5.016, 9.688], [7.654, 4.097, 18.56], [9.767, 4.84, 16.046], [10.273, 8.109, 19.824], [4.262, 3.356, 19.515], [4.421, 1.22, 19.939]]}, "structure_after_r2SCAN": {"cell_angstrom": [10.5, 10.5, 29.0], "elements": "Si Si O O O O O Si O O Si O O O Si O O O Si O O Si Si O O O O Si O O O O Si O Si O Si O Si O O O O O Si O Si Si Si O O Si Si O O O O O O Si O O O O O Si O Si Si O Si O O O O Hf O Hf Hf Hf O O O O O O Hf Hf Hf O O O Hf Hf Hf O O O O O Hf O O O O Hf Hf O O Hf O Hf O O O Hf Hf O O O Hf Hf O O Hf O Hf Hf O Hf O Hf O O O O O O O O O O O O Gd O O O O O Ba O O Gd Ba Gd Gd O O O Gd O Gd", "tags": "0001110101000000110010010001101100011110110111111000000001011011000101102221221221121121121221121121222211112222121212121211112221221111111122221111111111111111111", "positions_angstrom": [[7.484, 8.54, 6.074], [7.099, 0.85, 6.063], [1.597, 6.34, 5.732], [5.925, 1.686, 11.585], [4.532, 6.514, 10.386], [8.092, 8.463, 10.557], [4.735, 9.194, 8.741], [10.2, 8.719, 13.34], [6.748, 2.186, 5.197], [8.33, 0.511, 11.347], [2.865, 2.581, 6.199], [6.34, 3.605, 7.307], [8.898, 7.745, 6.121], [1.711, 3.65, 5.763], [1.023, 4.974, 6.374], [5.766, 0.5, 6.963], [1.669, 3.678, 12.602], [6.267, 7.369, 12.568], [5.43, 6.338, 5.838], [4.28, 2.982, 5.559], [5.474, 4.867, 12.156], [6.027, 9.98, 8.213], [9.657, 0.68, 7.893], [7.767, 2.592, 9.861], [5.428, 6.012, 7.453], [2.886, 7.628, 7.689], [1.308, 4.886, 7.976], [2.677, 2.704, 13.532], [0.953, 5.308, 10.5], [9.919, 5.189, 6.182], [6.583, 0.199, 9.527], [10.034, 3.12, 11.155], [6.574, 5.019, 8.09], [10.076, 2.051, 8.688], [5.82, 3.424, 5.766], [1.848, 2.838, 10.091], [7.147, 1.304, 10.616], [3.63, 9.884, 15.523], [1.034, 3.732, 11.132], [6.456, 7.503, 5.408], [3.917, 1.236, 10.016], [9.474, 4.556, 9.129], [7.07, 8.876, 7.622], [0.853, 9.242, 14.396], [5.118, 5.037, 10.585], [4.187, 3.86, 9.956], [6.335, 5.833, 13.205], [4.46, 0.918, 11.543], [9.092, 9.687, 10.691], [3.097, 2.569, 7.799], [2.08, 8.963, 5.603], [1.762, 10.338, 6.433], [2.645, 7.499, 6.084], [8.332, 1.097, 7.083], [2.472, 10.2, 7.877], [7.482, 9.965, 5.263], [10.321, 6.966, 8.133], [2.59, 8.783, 10.06], [4.007, 6.961, 5.395], [0.259, 5.544, 9.003], [8.806, 8.7, 14.223], [2.395, 1.121, 5.679], [9.545, 10.12, 9.145], [3.435, 1.603, 12.579], [0.201, 0.15, 6.763], [9.241, 6.435, 7.011], [7.943, 5.784, 7.703], [9.308, 3.048, 9.694], [3.154, 8.936, 8.611], [10.218, 9.49, 11.879], [3.289, 2.619, 9.408], [5.884, 4.93, 5.11], [6.138, 3.895, 21.582], [6.14, 7.396, 21.576], [8.665, 0.402, 21.777], [9.703, 3.827, 19.44], [8.662, 7.4, 21.774], [4.881, 0.395, 23.16], [6.463, 7.391, 19.41], [10.131, 3.898, 23.172], [3.411, 7.392, 21.767], [5.193, 5.793, 18.885], [2.471, 5.604, 19.928], [0.89, 0.408, 21.578], [1.515, 7.594, 17.752], [3.769, 0.206, 17.928], [4.882, 3.893, 23.165], [2.8, 3.723, 18.754], [2.132, 8.243, 15.631], [6.171, 2.147, 23.54], [8.697, -0.067, 17.107], [0.887, 3.896, 21.589], [10.131, 7.399, 23.161], [6.434, 4.045, 19.403], [8.232, 8.751, 16.221], [3.732, 2.141, 23.594], [1.999, 9.221, 19.952], [3.239, 2.828, 17.039], [0.923, 9.15, 23.523], [3.29, 7.55, 14.157], [2.299, 9.146, 22.056], [0.889, 7.394, 21.578], [3.415, 0.398, 21.769], [3.732, 9.143, 23.581], [1.834, 1.863, 14.649], [8.198, 0.338, 19.068], [1.02, 0.445, 19.342], [1.149, 0.616, 17.308], [8.981, 5.654, 23.593], [10.134, 0.399, 23.163], [6.142, 0.406, 21.58], [2.295, 2.146, 22.068], [2.746, 5.326, 17.449], [6.17, 9.146, 23.527], [3.944, 7.638, 16.774], [7.547, 5.648, 22.065], [2.769, 1.088, 16.353], [8.662, 3.899, 21.786], [10.059, 5.754, 18.946], [3.732, 5.648, 23.591], [3.37, 6.95, 18.649], [7.55, 9.15, 22.064], [6.314, 0.184, 18.274], [9.84, 1.765, 19.371], [5.117, 9.347, 17.214], [7.188, 2.084, 20.01], [4.88, 7.393, 23.155], [2.295, 5.643, 22.068], [8.984, 9.149, 23.592], [0.58, 5.624, 17.125], [0.921, 5.65, 23.539], [7.547, 2.149, 22.07], [4.743, 8.426, 19.145], [5.64, 6.155, 14.639], [7.528, 9.086, 20.01], [0.774, 3.709, 18.201], [7.5, 5.685, 20.036], [9.492, 7.177, 16.481], [9.917, 9.748, 19.32], [1.471, 6.367, 15.395], [8.983, 2.148, 23.599], [6.171, 5.647, 23.532], [0.923, 2.145, 23.542], [3.411, 3.894, 21.783], [9.471, 6.05, 14.456], [4.798, 9.854, 11.914], [3.686, 3.71, 14.218], [10.533, 7.186, 12.953], [6.368, 9.402, 15.58], [7.808, 5.255, 13.383], [9.847, 2.053, 15.946], [6.918, 7.967, 17.58], [2.338, 2.0, 19.916], [3.694, 5.501, 15.366], [2.318, 7.198, 11.778], [5.104, 8.71, 13.961], [5.96, 8.213, 10.638], [6.492, 4.978, 9.682], [8.107, 3.761, 18.311], [10.151, 4.49, 15.817], [10.651, 7.768, 19.544], [4.712, 3.098, 19.191], [4.826, 0.963, 19.698]]}, "run_times": ["melt and quench of 2 cells with the learned potential PET-MAD, 64 runs (163 atoms): 2,073 to 5,103 s each on 4 vCPUs (AMD EPYC, Intel Xeon).", "r²SCAN relaxation in VASP, 128 runs (163 atoms): 1,079 to 4,768 s each on 16 vCPUs (AMD EPYC, Intel Xeon).", "HSE06 single point in VASP, 4 runs (163 atoms): 1,829 to 2,457 s each on 16 vCPUs (AMD EPYC, Intel Xeon)."]}